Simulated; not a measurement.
{"material": "amorphous SiO₂/largely crystalline HfO₂ with an oxide layer of 50% Dy and 50% Sm", "family": "dipole layers between amorphous silica and largely crystalline hafnia", "design": {"dopant": "Dy", "codopant": "Sm", "share": 50}, "added_cations_1e14_per_cm2": {"Dy": 3.63, "Sm": 3.63}, "method": "Learned potentials made this structure. NEP89 quenched the two films, and PET-MAD relaxed them, and then, with every mass set to 25 u, melted the middle of the stack at 5000 K, held it at 3200 K for 4.5 ps, cooled it to 1400 K in 9 ps and then to 100 K, and relaxed it. r²SCAN in our DFT code at 500 eV (PAW, Γ point, dipole correction) then relaxed it for up to 12 steps, towards 0.12 eV/Å. Atoms tagged 0 stayed where the potentials put them, and those tagged 2 moved as one body. The undoped stacks' and crystalline oxides' values were calculated beforehand in our DFT code, with the same PAW files. A threshold shift is the vacuum step of a blank, which is the same stack with a layer of HfO₂, less this stack's. The learned potential is poor for open 4f shells, so it melted Y in place of Dy, and only the DFT relaxation tells the two apart. There Dy is trivalent, with its 4f electrons held in the core, so their levels are left out of the gap. The learned potential is poor for open 4f shells, so it melted Y in place of Sm, and only the DFT relaxation tells the two apart. There Sm is trivalent, with its 4f electrons held in the core, so their levels are left out of the gap.", "check_against_measurements": "This method missed its check: for six elements, differences between mean shifts were 0.32 V off, where 0.25 was allowed and predicting no change gives 0.44. That supports a large change's direction, and not its size. The other quantities are unchecked. Measured with Dy alone, in other stacks: about −0.25 V from a 1 nm cap, of which an unknown share reached the interface (Van Elshocht et al., Journal of Vacuum Science and Technology B 27, 209, 2009). No measured shift was compared for Sm.", "limits": "There is no silicon channel, gate metal or fixed charge, and the layer was put at the interface by hand. The potentials have no explicit long-range electrostatics. PET-MAD's energies favour large dipoles more than r²SCAN's do, so it probably exaggerates differences between layers. The slab's free faces can set its gap. The melt's height is fixed by an assumed volume for each oxide, which the added thickness mostly repeats.", "note": "This is one small glass. Its step scatters from glass to glass by 0.6 to 1.2 V, depending on the layer, so only the mean of many is a prediction. A state's shares are as our DFT code divides it among the atoms, and another division would give other shares.", "caution": "Some of these results are doubtful; see the notes after them.", "zero_of_the_shifts": "The blank only adds HfO₂ to HfO₂, which should shift nothing, yet its vacuum step lies 0.26 ± 0.05 V from that of the stack with no layer, for an unknown cause. So the zero of these shifts is unsure by about that much, and those from the blank were mostly more negative than the measured ones.", "threshold_shift_of_all_cells_V": {"mean": -0.524, "standard_error": 0.077, "cells": 128, "mean_from_the_stack_with_no_layer": -0.259}, "r2SCAN": {"vacuum_step_hafnia_less_silica_eV": -2.563, "slab_gap_eV": 3.318, "highest_filled_state_shares": {"O": 0.95, "Si": 0.04, "Hf": 0.0, "Dy": 0.01, "Sm": 0.0}, "lowest_empty_state_shares": {"O": 0.4, "Si": 0.0, "Hf": 0.58, "Dy": 0.0, "Sm": 0.01}, "threshold_shift_V": 0.657, "largest_force_left_eV_per_angstrom": 0.44, "dopants": {"Dy": {"effective_coordination_number": 4.4, "oxygen_bond_angstrom": 2.209, "share_of_its_oxygens_on_Si": 0.59, "share_of_its_oxygens_on_Hf": 0.41}, "Sm": {"effective_coordination_number": 6.05, "oxygen_bond_angstrom": 2.323, "share_of_its_oxygens_on_Si": 0.28, "share_of_its_oxygens_on_Hf": 0.88}}, "Si_O_Si_bridges": 39, "oxygens_on_one_Si": 18, "O_O_bonds": 0}, "structure_from_the_learned_potentials": {"cell_angstrom": [10.5, 10.5, 29.0], "elements": "O O O O O Si O Si O O O O Si O Si O Si O Si O O O O Si O Si Si Si O Si O O O Si O Si Si O Si Si O O Si O O Si O Si O O O O O O O Si Si O O O O Si O O O O O O Si O O Si O Hf O O O O Hf Hf O O Hf O O Hf O O Hf O Hf O O O O O Hf O Hf O O O O O O O Hf O O O Hf Hf Hf O O Hf O Hf Hf O O O Hf Hf Hf O O O O O O Hf Hf Hf O O Hf O O O O O O Hf O O Dy Sm O Sm O Sm Dy O O O O Dy O Dy O Sm O O", "tags": "00010111010101100110000000010110111000000010110111001100010111111011110112222121121122112121222212112222122121122112121222111122211211121111121211111111111111111111", "positions_angstrom": [[1.98, 3.914, 7.761], [7.871, 2.614, 7.879], [5.545, 5.747, 6.383], [4.171, 9.854, 12.397], [4.013, 0.08, 5.802], [2.208, 2.194, 11.22], [3.236, 2.956, 10.236], [0.849, 4.771, 11.47], [9.98, 6.447, 5.001], [4.751, 5.076, 12.95], [4.756, 4.007, 8.15], [9.604, 1.946, 14.081], [0.583, 4.335, 8.49], [5.356, 8.348, 10.366], [3.713, 5.765, 11.87], [0.914, 9.46, 8.74], [7.845, 2.907, 6.264], [10.139, 5.483, 12.218], [2.111, 10.37, 9.319], [8.814, 4.104, 5.742], [8.344, 1.584, 5.428], [6.611, 7.559, 8.06], [1.002, 4.284, 5.347], [5.262, 9.753, 6.419], [1.362, 9.98, 6.226], [8.335, 0.04, 5.95], [10.143, 5.045, 5.841], [8.023, 0.134, 10.768], [5.351, 8.254, 5.795], [4.752, 4.053, 14.264], [0.969, 3.143, 11.645], [2.798, 0.661, 8.054], [5.753, 3.396, 10.592], [9.994, 2.853, 15.357], [2.917, 1.578, 12.579], [9.176, 7.733, 5.639], [5.084, 4.227, 6.581], [10.095, 8.07, 6.936], [2.203, 3.553, 6.173], [0.196, 9.522, 7.292], [6.27, 3.27, 6.013], [4.989, 9.603, 8.006], [5.405, 1.162, 19.036], [9.394, 0.018, 7.206], [8.914, 9.762, 11.792], [4.507, 3.907, 9.77], [2.123, 1.965, 5.868], [4.03, 8.704, 11.202], [0.825, 2.28, 16.127], [7.245, 9.76, 9.602], [6.756, 10.362, 6.29], [8.835, 9.25, 5.022], [3.668, 7.381, 12.033], [0.208, 5.051, 18.23], [10.26, 2.956, 8.663], [2.582, 0.539, 6.455], [6.294, 7.138, 6.512], [2.994, 9.287, 10.134], [7.734, 7.048, 5.832], [10.281, 2.321, 18.484], [8.903, 1.154, 9.893], [2.947, 0.129, 13.341], [8.228, 6.543, 16.107], [8.466, 3.691, 10.367], [1.599, 0.932, 10.41], [10.331, 5.324, 7.444], [3.936, 0.183, 14.692], [0.873, 5.098, 9.877], [8.793, 2.628, 9.233], [1.512, 6.882, 16.537], [3.7, 4.014, 5.764], [6.081, 8.822, 8.991], [7.055, 4.846, 18.006], [1.755, 7.352, 22.471], [5.253, 0.669, 23.999], [0.005, 0.982, 22.173], [5.252, 3.476, 23.937], [8.633, 2.315, 20.333], [8.756, 2.102, 22.466], [3.586, 9.069, 19.957], [1.74, 2.416, 20.328], [1.753, 0.669, 23.994], [3.342, 3.806, 19.782], [3.301, 5.454, 18.152], [5.257, 8.729, 23.945], [5.256, 7.353, 22.476], [1.513, 9.984, 13.556], [5.244, 4.753, 19.921], [3.506, 10.018, 23.571], [8.779, 7.664, 20.322], [0.007, 10.02, 23.569], [4.897, 2.217, 20.169], [3.505, 0.983, 22.179], [8.756, 5.917, 23.996], [5.25, 5.915, 23.999], [7.009, 8.761, 21.994], [0.033, 3.705, 19.898], [0.005, 6.235, 22.177], [1.654, 6.385, 18.694], [5.481, 4.78, 15.566], [1.754, 5.916, 23.992], [3.505, 6.236, 22.176], [1.751, 3.476, 23.932], [7.004, 6.237, 22.184], [0.014, 4.424, 15.113], [3.498, 3.506, 21.982], [0.002, 4.765, 23.561], [1.909, 10.172, 19.713], [0.005, 8.756, 21.991], [6.78, 1.939, 18.586], [8.741, 1.062, 18.617], [3.501, 4.766, 23.563], [5.254, 2.102, 22.47], [8.79, 10.201, 20.109], [1.872, 7.71, 20.288], [7.006, 10.019, 23.575], [7.49, 10.057, 14.704], [1.754, 2.101, 22.463], [7.153, 8.874, 19.821], [1.758, 8.727, 23.94], [8.754, 3.478, 23.935], [10.5, 3.507, 21.978], [7.42, 4.64, 15.857], [0.629, 8.651, 16.628], [0.082, 9.166, 19.906], [8.723, 4.802, 20.067], [7.003, 3.51, 21.984], [7.005, 0.987, 22.185], [8.757, 8.728, 23.948], [4.441, 0.725, 17.788], [5.733, 2.783, 13.84], [7.003, 4.767, 23.568], [7.028, 3.744, 19.819], [7.528, 8.725, 16.211], [8.601, 3.022, 16.259], [8.76, 0.67, 23.996], [4.095, 9.702, 16.535], [1.727, 4.984, 20.207], [3.746, 8.321, 18.123], [2.88, 3.006, 18.004], [7.073, 7.642, 18.244], [3.514, 8.76, 21.989], [10.325, 10.228, 18.004], [8.756, 7.355, 22.476], [5.475, 10.229, 19.841], [7.576, 10.017, 17.763], [9.769, 10.37, 13.628], [8.803, 6.252, 18.476], [2.209, 5.315, 12.2], [5.958, 0.603, 13.566], [5.576, 8.494, 16.012], [1.633, 1.252, 18.029], [7.235, 3.501, 12.037], [9.697, 8.643, 15.263], [3.269, 3.745, 14.739], [0.038, 7.786, 18.41], [4.131, 5.41, 10.348], [2.005, 4.239, 16.301], [7.894, 4.86, 13.933], [9.642, 6.106, 14.127], [5.286, 7.69, 20.295], [5.261, 6.361, 18.39], [2.117, 9.936, 16.577], [7.064, 1.059, 11.782]]}, "structure_after_r2SCAN": {"cell_angstrom": [10.5, 10.5, 29.0], "elements": "O O O O O Si O Si O O O O Si O Si O Si O Si O O O O Si O Si Si Si O Si O O O Si O Si Si O Si Si O O Si O O Si O Si O O O O O O O Si Si O O O O Si O O O O O O Si O O Si O Hf O O O O Hf Hf O O Hf O O Hf O O Hf O Hf O O O O O Hf O Hf O O O O O O O Hf O O O Hf Hf Hf O O Hf O Hf Hf O O O Hf Hf Hf O O O O O O Hf Hf Hf O O Hf O O O O O O Hf O O Dy Sm O Sm O Sm Dy O O O O Dy O Dy O Sm O O", "tags": "00010111010101100110000000010110111000000010110111001100010111111011110112222121121122112121222212112222122121122112121222111122211211121111121211111111111111111111", "positions_angstrom": [[1.98, 3.914, 7.761], [7.871, 2.614, 7.879], [5.545, 5.747, 6.383], [4.124, 9.868, 12.318], [4.013, 0.08, 5.802], [2.203, 2.209, 11.145], [3.237, 2.951, 10.177], [0.755, 4.783, 11.424], [9.98, 6.447, 5.001], [4.468, 5.011, 12.877], [4.756, 4.007, 8.15], [8.968, 1.726, 13.492], [0.583, 4.335, 8.49], [5.471, 8.447, 10.38], [3.575, 5.799, 11.766], [0.914, 9.46, 8.74], [7.845, 2.907, 6.264], [9.95, 5.327, 12.142], [2.122, 10.357, 9.297], [8.814, 4.104, 5.742], [8.344, 1.584, 5.428], [6.611, 7.559, 8.06], [1.002, 4.284, 5.347], [5.262, 9.753, 6.419], [1.362, 9.98, 6.226], [8.335, 0.04, 5.95], [10.143, 5.045, 5.841], [7.84, 0.161, 10.684], [5.351, 8.254, 5.795], [4.296, 4.103, 14.201], [0.981, 3.165, 11.601], [2.798, 0.661, 8.054], [5.747, 3.37, 10.612], [9.351, 2.426, 14.904], [2.939, 1.62, 12.501], [9.176, 7.733, 5.639], [5.084, 4.227, 6.581], [10.095, 8.07, 6.936], [2.203, 3.553, 6.173], [0.196, 9.522, 7.292], [6.27, 3.27, 6.013], [4.989, 9.603, 8.006], [4.757, 0.684, 18.676], [9.394, 0.018, 7.206], [8.776, 9.731, 11.59], [4.522, 3.9, 9.76], [2.123, 1.965, 5.868], [4.077, 8.722, 11.128], [0.148, 1.67, 15.536], [7.287, 9.88, 9.364], [6.756, 10.362, 6.29], [8.835, 9.25, 5.022], [3.716, 7.402, 11.954], [-0.368, 4.507, 17.844], [10.26, 2.956, 8.663], [2.582, 0.539, 6.455], [6.294, 7.138, 6.512], [3.041, 9.263, 10.046], [7.734, 7.048, 5.832], [9.652, 1.82, 18.004], [8.632, 1.507, 10.193], [2.824, 0.119, 13.125], [7.68, 6.209, 15.73], [8.427, 4.029, 10.157], [1.599, 0.916, 10.389], [10.331, 5.324, 7.444], [3.628, 0.117, 14.584], [0.844, 5.127, 9.85], [8.759, 2.813, 9.196], [0.782, 6.276, 16.068], [3.7, 4.014, 5.764], [6.112, 8.849, 8.939], [6.545, 4.255, 17.517], [1.115, 6.901, 22.035], [4.612, 0.218, 23.563], [-0.636, 0.532, 21.737], [4.612, 3.025, 23.501], [8.015, 1.831, 19.874], [8.116, 1.651, 22.03], [2.983, 8.541, 19.508], [1.104, 1.931, 19.887], [1.112, 0.218, 23.558], [2.722, 3.344, 19.346], [2.595, 4.949, 17.723], [4.616, 8.278, 23.509], [4.616, 6.902, 22.04], [1.384, 9.96, 13.118], [4.63, 4.265, 19.366], [2.866, 9.567, 23.134], [8.146, 7.222, 19.897], [-0.634, 9.569, 23.133], [4.254, 1.759, 19.782], [2.864, 0.533, 21.743], [8.115, 5.466, 23.56], [4.61, 5.465, 23.563], [6.369, 8.31, 21.558], [-0.607, 3.177, 19.457], [-0.636, 5.785, 21.741], [1.017, 5.873, 18.359], [4.937, 4.969, 15.466], [1.113, 5.465, 23.556], [2.864, 5.785, 21.74], [1.111, 3.025, 23.496], [6.364, 5.786, 21.748], [-0.616, 3.985, 14.902], [2.858, 3.055, 21.546], [-0.638, 4.314, 23.125], [1.256, 9.639, 19.256], [-0.636, 8.305, 21.555], [6.115, 1.451, 18.173], [8.09, 0.58, 18.151], [2.861, 4.315, 23.127], [4.613, 1.651, 22.034], [8.178, 9.752, 19.674], [1.291, 7.21, 19.897], [6.366, 9.568, 23.139], [7.283, 9.756, 14.567], [1.113, 1.65, 22.027], [6.492, 8.407, 19.4], [1.118, 8.276, 23.504], [8.113, 3.027, 23.499], [9.86, 3.056, 21.542], [6.842, 4.148, 15.351], [0.094, 8.131, 16.234], [-0.571, 8.708, 19.482], [8.085, 4.299, 19.673], [6.363, 3.059, 21.548], [6.365, 0.536, 21.749], [8.116, 8.277, 23.512], [3.726, 0.213, 17.5], [5.488, 2.917, 14.196], [6.363, 4.316, 23.132], [6.416, 3.28, 19.363], [6.958, 8.27, 15.846], [7.93, 2.44, 15.769], [8.119, 0.219, 23.56], [3.543, 9.257, 16.139], [1.099, 4.496, 19.843], [3.128, 7.823, 17.645], [2.285, 2.541, 17.573], [6.422, 7.188, 17.824], [2.873, 8.309, 21.553], [9.646, 9.689, 17.492], [8.116, 6.904, 22.04], [4.855, 9.777, 19.5], [6.857, 9.543, 17.433], [9.694, 10.128, 13.39], [8.206, 5.78, 18.043], [2.035, 5.502, 12.12], [5.835, 0.624, 13.64], [5.049, 8.15, 15.499], [1.055, 0.727, 17.542], [7.461, 3.227, 11.793], [9.414, 8.15, 14.695], [2.824, 3.658, 14.535], [-0.51, 7.295, 18.03], [4.061, 5.395, 10.288], [1.341, 3.828, 15.97], [7.574, 4.612, 13.59], [9.31, 5.876, 14.016], [4.639, 7.249, 19.881], [4.646, 5.803, 17.625], [1.57, 9.393, 16.002], [6.711, 0.842, 11.674]]}, "notes_on_the_results": {"known_limit": "Where our DFT code holds a lanthanide's 4f shell in the core, it uses pslibrary's PAW files with an added f projector. That projector was set by agreement with VASP, so a repeat in VASP isn't wholly independent. "}, "run_times": ["melt and quench of 2 cells with the learned potential PET-MAD, 64 runs (164 atoms): 3,714 to 6,602 s each on 4 vCPUs (AMD EPYC).", "r²SCAN relaxation in our DFT code, 128 runs (164 atoms): 125 to 1,239 s each on 16 vCPUs (AMD EPYC, Intel Xeon).", "HSE06 single point in our DFT code, 4 runs (164 atoms): 522 to 854 s each on 16 vCPUs (AMD EPYC, Intel Xeon)."]}